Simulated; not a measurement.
{"formula": "ScCuB4", "space_group": "Pbam", "property": "plasma frequency and Fermi velocity", "method": {"name": "r²SCAN", "program": "The DFT code and BoltzTraP2 26.3.1", "known_error": "In our tests on 28 metals, its plasma frequencies missed the measured ones by 13% in the median and were mostly too high, most of all in the magnets Fe and FeSn, at 1.7 and 2.6 times the measured."}, "notes": ["BoltzTraP2 interpolated the bands from 1123 irreducible k-points. The sums over the Fermi surface are at 300 K, without spin–orbit coupling. The plasma frequency is Drude's, unscreened. All electrons are taken to have one mean free path λ, which isn't calculated. Correlations that make electrons heavier are left out."], "values": {"plasma_frequency_eV": 3.81, "rms_fermi_velocity_1e5_m_per_s": 4.12, "resistivity_times_mean_free_path_1e-16_ohm_m2": 15.5, "lowest_plasma_frequency_eV": 2.47, "highest_plasma_frequency_eV": 5.42, "resistivity_times_mean_free_path_along_best_axis_1e-16_ohm_m2": 8.34, "resistivity_times_mean_free_path_along_worst_axis_1e-16_ohm_m2": 33.7}, "structure": {"cell": {"a": 5.784, "b": 11.264, "c": 3.354}, "sites": [["Sc", "4g", 0.124, 0.1513, 0], ["Cu", "4g", 0.1339, 0.4108, 0], ["B", "4h", 0.0264, 0.695, 0.5], ["B", "4h", 0.1166, 0.5507, 0.5], ["B", "4h", 0.1346, 0.969, 0.5], ["B", "4h", 0.2106, 0.8137, 0.5]], "relaxed_in": "r²SCAN", "starting_structure": "a calculated one from the Open Quantum Materials Database"}, "ground_state": {"method": "r²SCAN", "program": "dft", "energy_above_hull_meV_per_atom": 50, "magnetic_order": "none"}, "notes_on_the_results": {"notes": ["The plasma frequency is 5.42 eV along c, 2.85 along a and 2.47 along b, with a root mean square of 3.81. On their own k-mesh, these sums have 0.30 states per eV and atom at the Fermi level.", "The resistivity times λ is 8.34 × 10⁻¹⁶ Ω m² along c, 23.1 along a and 33.7 along b, with a harmonic mean of 15.5."]}, "run_times": {"this_property": ["r²SCAN single point with band energies, 8 runs (24 atoms, 216 k-points): from 10 s (bands at 70 k-points) to 55 s (bands at 562 k-points) on 16 vCPUs, summing to 3.6 min.", "BoltzTraP2, band interpolation and Boltzmann transport, 4 runs (24 atoms, 9 bands): from 3 s (70 irreducible k-points) to 9 s (1,123 irreducible k-points) on 4 vCPUs (AMD EPYC), summing to 21 s.", "Together these used 59 vCPU-minutes."]}}